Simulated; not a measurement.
{"formula": "Na3Ce2TiS6", "space_group": "C2/m", "property": "band gap", "method": {"name": "HSE06, without phonons or spin–orbit coupling", "program": "dft", "known_error": "In our tests on 44 magnetic insulators of 3d metals, HSE06 missed the measured gap, mostly an edge of absorption, by 0.7 eV on average, and was usually too wide."}, "notes": ["Whether the gap is direct is judged in the zone of the magnetic cell, which is twice as large as the crystal's primitive cell and folds its bands.", "HSE06 can hold up moments and open a false gap in a compound that is really a metal, as many with one d electron or a mixed valence are.", "The remaining notes are on the crystal's structure and ground state.", "r²SCAN leaves the 4f electron of trivalent Ce at the Fermi level, which can make an insulator a metal. A partly filled 4f shell has several states in r²SCAN, and a calculation can end in one that is up to 0.1 eV per atom above the lowest.", "r²SCAN can choose the wrong magnetic order, or give one to a crystal that really has none."], "structure": {"cell": {"a": 6.944, "b": 11.959, "c": 6.998, "beta": 108.99}, "sites": [["Na", "2a", 0, 0, 0], ["Na", "4g", 0, 0.3339, 0], ["Ce", "4h", 0, 0.169, 0.5], ["Ti", "2d", 0, 0.5, 0.5], ["S", "4i", 0.2733, 0, 0.7183], ["S", "8j", 0.2324, 0.3465, 0.7301]], "relaxed_in": "r²SCAN", "starting_structure": "a calculated one from the Alexandria database"}, "values": {"band_gap_eV": 2.24, "gap_type": "indirect, but nearly direct", "least_direct_gap_eV": 2.26}, "ground_state": {"method": "r²SCAN", "program": "dft", "energy_above_hull_meV_per_atom": 50, "band_gap_eV": 0.25, "magnetic_order": "antiferromagnetic"}, "run_times": {"this_property": ["HSE06 single point with band energies (24 atoms, 12 k-points, bands at 3 k-points, spin-polarised): 14 min on 16 vCPUs (Intel Xeon)."]}}